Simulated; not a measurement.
{"formula": "HfNi5", "space_group": "P6/mmm", "property": "Bader charges", "method": {"name": "r²SCAN, with Bader's analysis of the density", "program": "our DFT code", "known_error": "In our tests on over 100 crystals, our DFT code's and VASP's mean charges of an element differed by 0.01 e in the median, and by about 0.3 e at most, in perchlorates, where our DFT code's match a calculation with all the electrons."}, "notes": ["Sites are numbered by element in the order of the structure's list, and are given only where an element's atoms differ by 0.05 e or more.", "A Bader charge is not an oxidation state: in a salt it's usually smaller, and in an alloy it also counts how the atoms share the space.", "Our own script averages the atoms' charges, and gives any maximum of the density on a bond between two like atoms of a non-metal or metalloid to those atoms.", "Electrons between the atoms, as in an electride, count as an atom's unless the density has a maximum there.", "The values leave out spin–orbit coupling."], "caution": "The crystal's structure or ground state is in some doubt; see the notes after the results.", "structure": {"cell": {"a": 4.68, "c": 3.907}, "sites": [["Hf", "1a", 0, 0, 0], ["Ni", "2c", "1/3", "2/3", 0], ["Ni", "3g", 0.5, 0, 0.5]], "relaxed_in": "r²SCAN", "starting_structure": "a guess, made by putting other elements into a known structure and scaling its cell"}, "values": {"mean_charges_e": {"Hf": 1.81, "Ni": -0.36}, "charges_of_unlike_sites_e": {"Ni1": -0.44, "Ni2": -0.31}, "mean_basin_volumes_Å3": {"Hf": 13.5, "Ni": 12.1}}, "ground_state": {"method": "r²SCAN", "program": "our DFT code", "energy_above_hull_meV_per_atom": 68, "magnetic_order": "ferromagnetic"}, "notes_on_the_results": {"notes": ["The remaining notes are on the crystal's structure and ground state.", "Another structure of this formula, one from the Materials Project in space group F-43m, lies 49 meV per atom below the crystal.", "DFT often gives a metal weak moments that the real one lacks, so this one's may not be real."]}, "run_times": {"this_property": ["Our DFT code, r²SCAN single point with Bader charges (6 atoms, 1,404 k-points, spin-polarised): 89 s on 4 vCPUs (Intel Xeon)."]}}